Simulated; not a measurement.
{"material": "amorphous SiO₂", "defect": "F in place of O", "method": "These results are calculated by density functional theory, in the hybrid HSE06 unless a key names another functional. The film is modelled by 6 periodic cells, with no surface, which were chosen from 12 for a low energy, a wide gap and few dangling bonds. First the learned potential PET-MAD-S 1.6 quenched them from the melt at about 80 K/ps, with springs to keep hot anions from pairing. r²SCAN then aged each by keeping whichever of over 100 local disturbances lowered it, and r²SCAN+rVV10 relaxed it to zero stress. Plain r²SCAN then relaxed its atoms once more. Each site is a random O atom of a cell. The film only relaxes about the defect, and isn't melted or annealed with it, so an impurity that was there during growth may be bonded otherwise. Our plane-wave PAW DFT code relaxed each charge at fixed volume and spin, first in r²SCAN (500 eV) from distorted starts and from the neighbouring charges' structures, and then in HSE06 (450 eV) from the best of those, at the k-point (¼, ¼, ¼), with Γ too for the band edges. Spin–orbit coupling and zero-point motion are left out. Charged cells have Kumagai and Oba's correction, and vertical levels that of Gake et al., both in our own code, with the film's dielectric constants from perturbation theory in r²SCAN, at Γ in one to three of its cells.", "known_error": "In our tests, mostly on vacancies, H and main-group guests in oxides and nitrides, a site's thermodynamic level in HSE06 moved by 0.05 eV in VASP at the same structures (root mean square), by 0.2 in a cell four times as large, and by 0.2 with 60% more starts, which moved a mean of six sites by 0.1. Most hardly moved, and a few by 1 eV or more. Those starts moved HSE06's vertical levels by 0.4 eV, and formation energies in both HSE06 and r²SCAN by 0.2, apart from two sites in Si₃N₄. Where we compared them, HSE06's gaps of such cells lay from about 1.5 eV under measured ones (SiO₂ and AlN) to about 1 over (Nb₂O₅), so whether a level near an edge is in a real film's gap isn't settled.", "check_against_measurements": "In HSE06, eleven vertical levels in amorphous oxides were 0.9 eV from measured absorption, photoemission and detrapping energies (root mean square), which misses our bar of 0.6, though an absorption also has the attraction that these leave out. The error in a change was 1.2 eV, against 2.1 for predicting none. HSE06's thermodynamic levels in two silicate glasses failed against redox potentials in melts: under 80% of pairs were in order, and changes were worse than predicting none. A melt compensates each charge and these cells don't, and the errors follow the defect's charge, by about 1 eV for each unit.", "warnings": ["Some of these results are doubtful; see the notes after them."], "definitions": "A level is the Fermi level at which two relaxed charges are equal in energy, whatever barrier lies between them. A vertical level keeps the atoms of its first charge, and has no attraction between electron and hole. Each method's edges are its own highest filled and lowest empty levels of the same cell with nothing added. They can be tail states, and they and the film's own traps can lie on the miscoordinated atoms that a fast quench leaves. U is the level at which a charge gains an electron less that at which it loses one. It is given only at sites where every carrier is on or beside the defect, so its mean needn't be the difference of the mean levels. A carrier counts as spread if under about half of it lies in a sphere of 15 atoms' volume. So small a cell can't hold a shallow, hydrogen-like state. A state with no unpaired electron is spin-restricted. Each method has its own state of each charge, which is the lowest that it found, except that one with a spread carrier has to be 0.7 eV lower to count, and one with a carrier trapped elsewhere 0.5 eV. Charges that weren't tried can be lower, as the film itself can trap further carriers. A bond is any contact within 0.45 Å of the covalent radii's sum that no third atom bridges at over 80°. Formation energies have the Fermi level at the method's own valence edge, and exchange atoms with F₂ molecules and O₂ molecules. They leave out what the glass itself gained, where undoing the defect shows a gain. An atom's spin or share is that in its Voronoi cell.", "charges_tried": ["+1", "0", "−1"], "site": "2 of 6", "place_angstrom": [11.63, 5.28, 2.88], "bonds_of_the_O_that_was_there_in_r2scan": "Si at 1.62, Si at 1.64 Å", "the_host_cells_atoms_by_number_of_bonds_in_r2scan": {"O": {"2": 72}, "Si": {"4": 36}}, "structure_before_relaxing_made_from_the_r2scan_host": {"lattice_angstrom": [[11.727, 0.015, -0.007], [0.015, 11.403, 0.171], [-0.007, 0.171, 11.573]], "positions_angstrom": {"O1": [3.82, 2.45, 1.67], "O2": [4.86, 1.62, 11.24], "O3": [5.85, 9.45, 1.54], "O4": [7.17, 10.68, 3.38], "O5": [0.85, 3.22, 7.81], "O6": [8.36, 8.76, 2.03], "O7": [6.43, 3.31, 5.99], "O8": [9.11, 4.17, 11.43], "O9": [11.18, 3.27, 10.03], "O10": [3.22, 9.47, 1.35], "O11": [8.32, 3.77, 4.19], "O12": [1.16, 5.36, 11.24], "O13": [7.91, 1.78, 7.53], "O14": [8.79, 6.46, 0.84], "O15": [5.78, 6.83, 11.23], "O16": [3.09, 5.37, 9.44], "O17": [7.32, 2.04, 10.7], "O18": [3.64, 5.29, 0.4], "O19": [8.17, 5.28, 6.36], "O20": [9.35, 11.15, 6.89], "O21": [2.46, 0.52, 0.26], "O22": [4.16, 6.84, 4.23], "O23": [1.59, 3.27, 2.78], "O24": [9.71, 1.6, 11.51], "O25": [4.35, 0.02, 2.32], "O26": [10.11, 4.2, 7.78], "O27": [1.82, 3.36, 5.32], "O28": [9.74, 2.1, 5.67], "O29": [3.39, 2.97, 7.4], "O30": [10.5, 1.63, 8.13], "O31": [2.71, 7.66, 7.98], "O32": [7.91, 6.12, 9.99], "O33": [2.26, 5.29, 6.94], "O34": [10.15, 9.5, 11.03], "O35": [11.37, 3.28, 1.02], "O36": [10.45, 6.17, 10.46], "O37": [9.48, 6.71, 3.33], "O38": [6.07, 1.78, 3.05], "O39": [0.41, 8.67, 6.94], "O40": [2.91, 10.07, 10.35], "O41": [8.49, 11.21, 10.05], "O42": [2.39, 10.21, 7.74], "O43": [5.48, 5.63, 2.1], "O44": [10.49, 5.0, 5.21], "O45": [3.56, 0.79, 8.89], "O46": [9.61, 8.83, 5.98], "O47": [8.69, 1.38, 3.32], "O48": [3.83, 4.37, 3.79], "O49": [10.86, 8.05, 1.54], "O50": [5.88, 4.16, 11.47], "O51": [2.65, 8.63, 5.55], "O52": [0.72, 6.24, 8.84], "O53": [0.58, 7.9, 10.9], "O54": [0.8, 9.96, 0.5], "O55": [4.88, 9.89, 8.46], "O56": [7.2, 9.56, 7.13], "O57": [11.51, 7.32, 4.8], "O58": [6.25, 5.4, 4.52], "O59": [7.83, 11.16, 0.94], "O60": [7.63, 8.71, 10.56], "O61": [7.03, 0.81, 5.27], "O62": [10.34, 6.71, 7.13], "O63": [10.8, 2.86, 3.47], "O64": [5.33, 1.24, 7.14], "O65": [3.54, 1.84, 4.09], "O66": [5.32, 2.93, 9.14], "O67": [4.46, 9.29, 3.81], "O68": [5.12, 8.33, 6.26], "O69": [9.31, 9.15, 8.58], "O70": [6.15, 7.63, 8.66], "O71": [2.7, 3.19, 10.94], "Si72": [8.33, 0.85, 11.11], "Si73": [0.28, 6.41, 10.38], "Si74": [0.06, 3.68, 2.53], "Si75": [5.88, 2.74, 10.65], "Si76": [4.47, 9.85, 2.3], "Si77": [10.8, 6.07, 4.03], "Si78": [5.82, 8.86, 7.63], "Si79": [11.47, 8.79, 0.22], "Si80": [9.37, 1.3, 7.03], "Si81": [6.67, 1.8, 6.49], "Si82": [3.46, 10.57, 8.91], "Si83": [10.33, 3.1, 11.4], "Si84": [8.88, 9.63, 10.06], "Si85": [6.84, 7.34, 10.1], "Si86": [11.11, 3.1, 8.43], "Si87": [3.4, 1.83, 0.23], "Si88": [8.82, 9.66, 7.13], "Si89": [2.02, 8.8, 7.04], "Si90": [7.33, 9.98, 1.93], "Si91": [4.92, 5.55, 3.63], "Si92": [2.36, 10.31, 0.25], "Si93": [4.12, 8.26, 4.99], "Si94": [10.93, 7.91, 6.2], "Si95": [4.49, 1.52, 2.82], "Si96": [7.23, 0.81, 3.68], "Si97": [7.3, 4.45, 5.26], "Si98": [9.41, 2.56, 4.17], "Si99": [9.04, 5.75, 11.09], "Si100": [2.69, 3.24, 3.97], "Si101": [2.24, 6.15, 8.3], "Si102": [2.64, 4.81, 10.9], "Si103": [4.38, 2.0, 8.19], "Si104": [9.36, 7.51, 1.93], "Si105": [5.25, 5.38, 0.51], "Si106": [9.77, 5.28, 6.65], "Si107": [2.07, 3.68, 6.87], "F108": [11.63, 5.28, 2.88]}}, "gap_in_hse06_ev": 7.51, "gap_in_r2scan_ev": 6.36, "levels": [{"charges": "+1/0", "above_valence_edge_in_hse06_ev": 4.58, "below_conduction_edge_in_hse06_ev": 2.93, "above_valence_edge_in_r2scan_ev": 3.6, "notes_on_hse06": ["Here the spin changes on the atoms beside the F, and hardly on the F itself."]}, {"charges": "0/−1", "above_valence_edge_in_hse06_ev": 5.12, "below_conduction_edge_in_hse06_ev": 2.39, "above_valence_edge_in_r2scan_ev": 4.35, "notes_on_hse06": ["Here the spin changes on the atoms beside the F, and hardly on the F itself."]}], "vertical_levels": [{"from_charge": "+1", "to_charge": "0", "above_valence_edge_in_hse06_ev": 7.35, "below_conduction_edge_in_hse06_ev": 0.16}, {"from_charge": "0", "to_charge": "+1", "above_valence_edge_in_hse06_ev": 1.55, "below_conduction_edge_in_hse06_ev": 5.96}, {"from_charge": "0", "to_charge": "−1", "above_valence_edge_in_hse06_ev": 7.33, "below_conduction_edge_in_hse06_ev": 0.18}, {"from_charge": "−1", "to_charge": "0", "above_valence_edge_in_hse06_ev": 2.41, "below_conduction_edge_in_hse06_ev": 5.1}], "u_by_charge_in_hse06_ev": {"0": 0.53}, "states_in_hse06": [{"charge": "+1", "unpaired_electrons": 0, "lowest_of_the_charges_tried_at_fermi_levels": "below 4.58 eV", "formation_energy_in_hse06_ev": -2.29, "formation_energy_in_r2scan_ev": -1.38, "correction_included_in_hse06_ev": 0.42, "bonds_of_the_added_F": "Si at 1.73, Si at 1.83 Å", "unpaired_electrons_tried_in_either_method": [0], "starts": {"HSE06": 1, "r²SCAN": 9}, "largest_force_ev_per_angstrom": 0.062, "relaxed_positions_of_atoms_that_moved_over_0.15_angstrom": {"Si74": [0.07, 3.5, 2.48]}}, {"charge": "0", "unpaired_electrons": 1, "carriers": "on or beside the defect", "lowest_of_the_charges_tried_at_fermi_levels": "above 4.58 eV and below 5.12 eV", "formation_energy_in_hse06_ev": 2.29, "formation_energy_in_r2scan_ev": 2.21, "bonds_of_the_added_F": "Si at 1.59 Å", "atoms_with_most_spin": [{"atom": "Si77", "spin": 0.66, "from_the_added_atom_angstrom": 2.7, "bonds": "O at 1.62, O at 1.64, O at 1.64 Å"}], "other_minima": [{"uncorrected_energy_over_this_in_hse06_ev": -0.32, "unpaired_electrons": 1, "carriers": "some trapped elsewhere in the film"}], "unpaired_electrons_tried_in_either_method": [1], "starts": {"HSE06": 2, "r²SCAN": 16}, "largest_force_ev_per_angstrom": 0.038, "relaxed_positions_of_atoms_that_moved_over_0.15_angstrom": {"O7": [6.33, 3.47, 6.02], "O8": [9.29, 4.09, 11.57], "O13": [8.02, 2.02, 7.37], "O20": [9.2, 11.23, 6.85], "O24": [9.68, 1.45, 11.36], "O28": [9.85, 2.06, 5.45], "O30": [10.58, 1.66, 7.92], "O32": [7.92, 5.97, 10.11], "O35": [11.54, 2.7, 0.89], "O37": [9.66, 6.75, 3.36], "O39": [0.39, 8.77, 7.14], "O41": [8.33, 11.12, 10.02], "O44": [10.52, 5.13, 5.29], "O47": [8.64, 1.57, 3.15], "O57": [11.57, 7.5, 5.0], "O61": [7.05, 1.02, 5.18], "O62": [10.28, 6.81, 7.24], "O63": [10.67, 3.22, 3.29], "Si74": [0.06, 3.55, 2.23], "Si77": [10.99, 6.23, 4.17], "Si80": [9.41, 1.38, 6.85], "Si81": [6.7, 1.96, 6.44], "Si83": [10.38, 2.9, 11.33], "Si94": [10.91, 8.03, 6.37], "Si96": [7.22, 0.93, 3.59], "Si98": [9.37, 2.7, 4.05], "F108": [11.55, 5.08, 1.8]}}, {"charge": "−1", "unpaired_electrons": 0, "carriers": "on or beside the defect", "lowest_of_the_charges_tried_at_fermi_levels": "above 5.12 eV", "formation_energy_in_hse06_ev": 7.41, "formation_energy_in_r2scan_ev": 6.56, "correction_included_in_hse06_ev": 0.4, "bonds_of_the_added_F": "Si at 1.65 Å", "shortest_new_or_shortened_unbridged_contacts_between_the_films_cations": ["Si74–Si77 at 2.49 Å"], "unpaired_electrons_tried_in_either_method": [0, 2], "starts": {"HSE06": 1, "r²SCAN": 15}, "largest_force_ev_per_angstrom": 0.035, "relaxed_positions_of_atoms_that_moved_over_0.15_angstrom": {"O6": [8.4, 8.65, 2.16], "O7": [6.62, 3.28, 5.94], "O11": [8.44, 3.7, 4.06], "O17": [7.28, 1.99, 10.88], "O19": [8.39, 5.23, 6.18], "O22": [4.22, 6.73, 4.35], "O26": [10.24, 4.17, 7.7], "O37": [9.8, 6.48, 3.14], "O44": [10.84, 4.96, 5.18], "O58": [6.35, 5.31, 4.45], "O59": [7.94, 11.06, 1.02], "O63": [10.87, 2.57, 3.39], "O67": [4.44, 9.15, 3.73], "Si74": [-0.07, 3.78, 2.63], "Si77": [11.24, 5.93, 3.82], "Si97": [7.47, 4.41, 5.15], "Si98": [9.46, 2.43, 4.1], "Si106": [9.98, 5.25, 6.52], "F108": [12.69, 6.31, 3.16]}}], "notes_on_the_results": {"warnings": ["HSE06 often shares a hole between two O in silica, as at five of our six sites of Al there, where spin resonance finds it on one."]}}